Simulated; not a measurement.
{"formula": "TeF4", "space_group": "C2/c", "property": "relaxed structure and formation energy", "method": {"name": "r²SCAN+rVV10", "program": "our DFT code", "known_error": "On crystals of molecules or chains in our tests, it missed measured formation enthalpies by 0.07 eV per atom and volumes by 3% on average; but in 131 F-rich crystals, r²SCAN+rVV10, mostly without a U, made every volume smaller than the measured one, by 6% on average. Its competing phases and elements may have used any of our builds. Put on one zero, their energies agreed within 0.13 meV per atom in nine of ten, but about one magnetic run in fifty ended in another state."}, "notes": ["The values with spin–orbit coupling rest on a further run, with no atom moved. All the others leave it out. In our tests on six compounds, our DFT code and VASP differed by 0.01 eV per atom on average in the coupling's effect on the formation energy.", "The hull is built from a list of measured and predicted phases of these elements, in the same method. Most of those were relaxed by a learned potential and then loosely by DFT, which in a few left the potential's cell as it was.", "The cohesive energy is relative to free atoms, and not to free molecules.", "A label such as F1 counts that element's sites, in the structure's order.", "The formation energy is relative to trigonal Te and F₂ molecules.", "In a crystal of molecules, the gap in r²SCAN+rVV10 was typically 35 to 45% narrower than by G₀W₀ in our tests."], "values": {"formation_energy_eV_per_atom": -2.219, "energy_above_hull_meV_per_atom": 53, "cohesive_energy_eV_per_atom": 3.43, "band_gap_eV": 4.53, "gap_is_direct": true, "least_direct_gap_eV": 4.53, "density_g_per_cm3": 4.29, "volume_Å3_per_atom": 15.77, "magnetic_order": "none", "formation_energy_with_spin_orbit_eV_per_atom": -2.205, "band_gap_with_spin_orbit_eV": 4.49, "least_direct_gap_with_spin_orbit_eV": 4.49, "dimensions_of_bonding": 0, "is_polar": false, "nearest_neighbours_Å": {"Te–F": 1.87}, "neighbours": {"Te": "4 F (2 at 1.87 and 2 at 1.97 Å)", "F1": "1 Te at 1.97 Å", "F2": "1 Te at 1.87 Å"}, "lowest_mixture_of_other_formulas": [{"formula": "TeF6", "space_group": "Pnma", "share_of_atoms": 0.933, "formation_energy_eV_per_atom": -2.224, "structure_is_from": "the Materials Project"}, {"formula": "Te", "share_of_atoms": 0.067}], "energy_above_that_mixture_meV_per_atom": -143}, "measured": ["Measured on TeF4 (orthorhombic, P212121): density 4.21 g/cm³ (single crystal, from lattice constants, X-ray diffraction).", "Measured on TeF4 (orthorhombic, P212121): density 4.22 g/cm³ (single crystal, pycnometry).", "Measured on TeF4 (P212121): formation enthalpy -1032.2 kJ/mol, or -2.1396 eV/atom (298 K).", "Measured on TeF4 (P212121): formation enthalpy -1032.2 kJ/mol (298 K).", "Measured on TeF4 (P212121): volume 16.07 Å³/atom (diffraction)."], "structure": {"cell": {"a": 8.907, "b": 4.73, "c": 7.606, "beta": 100.12}, "sites": [["Te", "4e", 0, 0.0659, 0.25], ["F", "8f", 0.1136, 0.1542, 0.49], ["F", "8f", 0.1345, 0.3374, 0.1897]], "relaxed_in": "r²SCAN+rVV10", "before_relaxation": {"source": "a calculated one from the Open Quantum Materials Database", "space_group": "C2/c", "cell": {"a": 8.747, "b": 4.145, "c": 7.387, "beta": 103.03}, "sites": [["Te", "4e", 0, 0.0371, 0.25], ["F", "8f", 0.1265, 0.1264, 0.5073], ["F", "8f", 0.132, 0.376, 0.2026]]}}, "notes_on_the_results": {"notes": ["DFT reaches this structure both by itself and after a learned potential has taken the relaxation's first steps. No distortion of lower symmetry was looked for, except any that an order of spins or orbitals brings, so the crystal may be unstable against one.", "The strongest bonds, judged by their lengths, form separate TeF₄ groups, and the shortest contact between those is F–F at 2.52 Å.", "The crystal lies 53 meV per atom above another structure of this formula, a measured one (COD 1533107) in space group P2_12_12_1, whose strongest bonds, judged by their lengths, form chains. That structure has a formation energy of −2.272 eV per atom and 14.2 Å³ per atom, and is listed with 20 atoms in its primitive cell. On its own mesh of k-points, that structure's gap is 5.0 eV in r²SCAN+rVV10.", "No moments survive from a start with parallel spins.", "The band gap is direct, at the zone-boundary point k = (1, 0, 0). The valence bands are as high at a point near k = (1, 0.17, 0), to within 0.01 eV. Here k is in the reciprocal axes of the conventional cell."]}, "run_times": {"relaxation_and_ground_state": ["The learned potential PET-MAD, first guess at the structure, which DFT may not use (10 atoms): 21 s on 4 vCPUs (AMD EPYC).", "Our DFT code, r²SCAN+rVV10 single point, 3 runs (10 atoms): from 10 s (72 k-points, spin-polarised) to 21 s (64 k-points, spin-polarised) on 4 vCPUs (Intel Xeon), summing to 41 s.", "Our DFT code, r²SCAN+rVV10 relaxation, 2 runs (10 atoms): 10 s (288 k-points, 2 steps) and 16 s (64 k-points, 14 steps) on 16 vCPUs (Intel Xeon).", "Our DFT code, r²SCAN+rVV10 relaxation, 2 runs (10 atoms): 14 s (50 k-points, 9 steps) and 16 s (48 k-points, 6 steps) on 4 vCPUs (Intel Xeon).", "Our DFT code, r²SCAN+rVV10 single point with band energies (10 atoms, 64 k-points, bands at 113 k-points): 14 s on 16 vCPUs (Intel Xeon).", "Our DFT code, r²SCAN+rVV10 single point with band energies (10 atoms, 64 k-points, bands at 14 k-points): 12 s on 4 vCPUs (Intel Xeon).", "Our DFT code, r²SCAN+rVV10+SOC single point with band energies (10 atoms, 48 k-points, bands at 11 k-points): 5 s on 16 vCPUs (Intel Xeon).", "Together these used 19 vCPU-minutes."]}}